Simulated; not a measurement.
{"formula": "KLiZnH4", "space_group": "P6_3", "property": "spin–orbit splittings at the band edges", "method": {"name": "r²SCAN with spin–orbit coupling", "program": "dft", "known_error": "In our tests on 11 semiconductors with no atom heavier than tellurium, r²SCAN's split-off energies were typically 5% under the measured ones (in Carrier and Wei, arXiv:cond-mat/0403409), while its gaps are usually too narrow, and its spin splittings have had only one test against measurement (Sakano et al., arXiv:1205.3005)."}, "notes": ["The bands, and so the gap, were made self-consistent with spin–orbit coupling, with no atom moved.", "Coordinates of k are in the reciprocal axes of the conventional cell.", "The remaining notes are on the crystal's structure and ground state.", "The gap in r²SCAN is typically 20 to 30% too narrow, by our tests."], "values": {"r²SCAN_gap_without_the_coupling_eV": 4.84, "r²SCAN_gap_with_the_coupling_eV": 4.83, "valence_top_at": "near k = (0.08, 0, 0)", "conduction_bottom_at": "near k = (0.34, 0.01, 0)", "valence_spin_splitting_meV": 12, "conduction_spin_splitting_meV": 1}, "structure": {"cell": {"a": 5.119, "c": 8.737}, "sites": [["K", "2a", 0, 0, 0], ["Li", "2b", "1/3", "2/3", 0.2018], ["Zn", "2b", "1/3", "2/3", 0.8017], ["H", "2b", "1/3", "2/3", 0.99], ["H", "6c", 0.0302, 0.6683, 0.7467]], "relaxed_in": "r²SCAN", "starting_structure": "a calculated one, made by putting other elements into a structure from the Materials Project or the Crystallography Open Database and relaxing it with the learned potential PET-OMat"}, "ground_state": {"method": "r²SCAN", "program": "dft", "energy_above_hull_meV_per_atom": 0, "magnetic_order": "none"}, "notes_on_the_results": {"notes": ["Without the coupling, neither edge is a threefold level that lies clear of the other bands, so no split-off energy is given.", "Spins at the valence edge: the band's two branches lie 12 meV apart. The edge lies 0.118 Å⁻¹ from Γ, where time reversal makes them meet, and 18 meV higher than the band there. That is more than the splitting, so the edge has been moved by something else, and no linear coefficient describes it. Close to Γ the band's branches part by 2αk, with α of 0.10 eV Å along [0 0 1] and next to nothing across it, which doesn't count as the edge's.", "Spins at the conduction edge: the band's two branches lie within 1 meV of each other. The edge is a valley away from the k-points at which time reversal makes them meet, so it has no linear coefficient."]}, "run_times": {"this_property": ["r²SCAN+SOC single point with band energies (14 atoms, 75 k-points, with a search for the band edges over many further k-points): 18 s on 16 vCPUs (Intel Xeon)."]}}